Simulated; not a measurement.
{"property": "core-level binding energies and their shifts (XPS)", "surface": "bare β-Si₃N₄(10-10)", "species": "Hacac (acetylacetone (enol)), after a reaction on the surface. It is split into C5H7O2 (bonded to the surface's Si) and H (bonded to the surface's N). Within the adsorbate 1 O–H bond opened. Within the slab 1 Si–N bond opened.", "structure_from": "r²SCAN+rVV10 in our DFT code relaxed it, after a search with a learned potential. That search was for the whole adsorbate and met this product on the way, so other products may lie lower, and the barrier to it wasn't calculated. In that functional it lies at -5.93 eV from the clean slab and the free adsorbate.", "slab": "The slab was cut from the bulk crystal, with six planes of Si. Its lowest layers are held at the bulk's places, and their cut bonds are capped with H. Its top was annealed with the learned potential PET-MAD-S 1.6, and r²SCAN+rVV10 then chose among several forms. Here its cell has 36 Si, 48 N, 20 H, 5 C and 2 O in all, on 1.32 nm², which makes 0.76 of the added species per nm². This is the cleaved face, on which half of the threefold Si atoms have sunk towards a fourth N. It has states in the gap.", "definition": "A binding energy is the energy that takes one electron out of that atom's core shell, with the other electrons relaxed and the nuclei held, as in the main line of an X-ray photoelectron spectrum (XPS). It counts from the clean face's vacuum level, with the substrate's own lines held where they are on the clean face, as spectra are aligned in practice. A measured spectrum counts from the sample's Fermi level, and so lies several eV lower, so it's the distances between the lines here, the substrate's included, that compare with one. A shift is this line less the other, so that a positive one is a higher binding energy. Its initial-state part is the change in the depth of the shell's Kohn–Sham level without a hole, and its final-state part is the rest, which is negative where the hole is better screened. Satellites, multiplets and vibrations are left out.", "method": "Plane-wave PAW DFT in VASP 6.6.1, in r²SCAN, HSE06 and PBEsol, all on that one structure, with a cutoff of 450 eV, real-space projectors, Gaussian smearing of 0.05 eV, the Γ point, and the Coulomb kernel cut off across the vacuum. The PAW files are Si_GW, N_GW, H, C and O. Each energy is the difference of two self-consistent total energies, with and without the hole (ΔSCF). The hole is spherical and has no spin, and the rest of the core is frozen. The runs have no spin. The electron leaves the slab. Our own classical correction turns the thin slab, with a hole in every cell, into a thick solid with one hole. It treats the hole as a charge in a layered dielectric (after Komsa and Pasquarello, Phys. Rev. Lett. 110, 095505, 2013), whose permittivity is the slab's own answer to a field in r²SCAN. With a hole the bands' fillings are held, with few or no empty bands, so VASP's warnings of too few bands and of their order are expected. The energy is minimised until a step gains under 3 meV, or for at most 16 steps (twice, if those still gain over 30), in PBEsol from the ground state's orbitals, and then in each other functional from the last one's. That aims at the state which grows out of the ground state, though where the hole pulls an empty level down, electrons can drift into it. Charges are Bader's, from critic2, and count the hole's own. They're only a rough guide to a shift, since a hole makes its atom's basin swell, and the border between two atoms of one element moves easily. So a species' gain of Bader electrons overstates what the hole draws from the slab, most of all where its atom is bonded to the surface. A bond here is a distance within about 0.4 Å of the sum of two covalent radii.", "scale": "The calculation gives only differences, so each functional is made to match one measured line of each element, which no shift depends on: O 1s at 539.9 eV in H2O gas (as given by Ozaki et al., 2016); C 1s at 290.84 eV in CH4 gas (as given by Wang and Chong, 2025); Si 2p3/2 at 107.1 eV in SiH4 gas (our estimate from the 107.3 eV that Ozaki et al., 2016 give for Si 2p, which we take for the doublet's centre); N 1s at 405.52 eV in NH3 gas (as given by Jana and Herbert, 2023).", "known_errors": "Our lab check was on OH, water and small molecules on oxides, half of them on TiO₂. r²SCAN missed 14 measured shifts between two lines of one element in one sample by 0.30 eV on average, or 11% of their mean size (HSE06 by 0.31 eV and PBEsol by 0.29 eV), and by 1.1 at most, and had the right sign in 14 of the 14 of 0.2 eV or more. It missed 4 distances between lines of unlike elements by 0.34 eV on average, or 0.16% (HSE06 by 0.26 eV and PBEsol by 0.53 eV), and by 0.5 at most. That met our own marks. It had no case like this one, with such a species on this sort of substrate, so these values' errors may be larger. On the molecules by which we chose the PAW files, r²SCAN's shifts differed on average from those of all-electron PySCF, whose whole core relaxes, by 0.03 eV for O (2%; 8 molecules; 0.05 eV in the final-state part alone), 0.05 eV for C (1%; 10 molecules; 0.03 eV in the final-state part alone), 0.18 eV for Si (7%; 6 molecules; 0.11 eV in the final-state part alone) and 0.04 eV for N (1%; 8 molecules; 0.02 eV in the final-state part alone). In tests on a few insulators and semiconductors, a line moved by 0.03 eV on average and 0.16 at most with the holes twice as far apart, at the same coverage (21 holes, in PBEsol); by 0.03 eV on average and 0.10 at most with a thicker slab (9 holes, in PBEsol); by 0.01 eV on average and 0.08 at most with a finer k-mesh (15 holes, in PBEsol); by 0.03 eV on average and 0.13 at most with a cutoff of 600 eV and exact projectors (9 holes, in r²SCAN). Between our thin slabs of one compound, the distance of the substrate's own lines from each other varies by up to about 0.4 eV (0.7 in SrTiO₃). No shift of a surface species from a free molecule was checked against measurements, and such a one also has the error of the face's vacuum level. The lines are for this coverage, and include the field of the species in the other cells. In three PBEsol tests outside metals, a quarter of the coverage moved a line by 0.14 to 0.37 eV, or 14 to 27% of the species' change to the vacuum level. A line also depends on its structure: bonds 0.02 Å shorter moved one molecule's Hf 4f by 0.22 eV.", "substrate": {"about": "Its own lines are of a hole on one atom near the clean slab's middle, which is only 2 Å under its outermost atoms, moved by their initial-state shifts to the mean of that element's atoms there.", "binding_energy_eV": {"Si 2p3/2": {"r²SCAN": 107.39, "HSE06": 107.44, "PBEsol": 107.27}, "N 1s": {"r²SCAN": 403.51, "HSE06": 403.59, "PBEsol": 403.66}}, "standard_deviation_of_those_atoms'_levels_in_r²SCAN_eV": {"Si": 0.34, "N": 0.62}, "electronic_permittivity_in_the_slab's_middle_in_r²SCAN": 4.0, "change_of_the_vacuum_level_from_the_clean_face's_in_r²SCAN_eV": -1.55}, "lines": [{"line": "O 1s", "atom": "O1", "which_is": "O in C5H7O2, bonded to C, and to Si of the surface", "atoms_like_it_with_itself": 2, "bond_lengths_ang": {"C": [1.31], "surface Si": [1.71]}, "height_over_the_clean_face's_outermost_heavy_atom_ang": 2.0, "rerun": "So r²SCAN and HSE06 were run again from r²SCAN's own ground state, which stops sooner, with less of that transfer, and those are the values here. Where a transfer is real, the first value may be the better one. PBEsol's correction for the images takes the new dipole too. At first r²SCAN gave 538.77 eV.", "doubt": "Its energy was slow to settle, probably as electrons drifted into a level that the hole pulls down. So every functional's value may include some or all of that transfer, and a measured line may be split, or lie higher. ", "binding_energy_eV": {"r²SCAN": 539.08, "HSE06": 539.13, "PBEsol": 538.93}, "shifts": [{"from": "free Hacac's O bonded to C", "eV": {"r²SCAN": 1.87, "HSE06": 1.95, "PBEsol": 1.6}, "initial-state_part_in_r²SCAN_eV": 3.01, "final-state_part_in_r²SCAN_eV": -1.14}], "in_r²SCAN": {"bader_charge_without_and_with_the_hole_e": [-1.38, -0.81], "species'_gain_of_bader_electrons_with_the_hole": 0.32, "correction_for_the_hole's_images_already_included_eV": 2.18}}, {"line": "C 1s", "atom": "C2", "which_is": "C in C5H7O2, bonded to O and 2 C", "atoms_like_it_with_itself": 2, "bond_lengths_ang": {"O": [1.31], "C": [1.39, 1.48]}, "height_over_the_clean_face's_outermost_heavy_atom_ang": 2.8, "doubt": "Its energy was slow to settle, probably as electrons drifted into a level that the hole pulls down. So every functional's value may include some or all of that transfer, and a measured line may be split, or lie higher. ", "binding_energy_eV": {"r²SCAN": 292.4, "HSE06": 293.03, "PBEsol": 292.23}, "shifts": [{"from": "free Hacac's C bonded to O and 2 C (the mean of 2 such atoms, at 292.87 eV in r²SCAN)", "eV": {"r²SCAN": -0.46, "HSE06": -0.02, "PBEsol": -0.63}, "initial-state_part_in_r²SCAN_eV": 2.69, "final-state_part_in_r²SCAN_eV": -3.15}], "in_r²SCAN": {"bader_charge_without_and_with_the_hole_e": [0.58, -0.48], "species'_gain_of_bader_electrons_with_the_hole": 0.83, "correction_for_the_hole's_images_already_included_eV": 1.99}}, {"line": "C 1s", "atom": "C3", "which_is": "C in C5H7O2, bonded to 3 H and C", "atoms_like_it_with_itself": 2, "bond_lengths_ang": {"H": [1.09, 1.09, 1.12], "C": [1.47]}, "height_over_the_clean_face's_outermost_heavy_atom_ang": 2.9, "doubt": "Its energy was slow to settle, probably as electrons drifted into a level that the hole pulls down. So every functional's value may include some or all of that transfer, and a measured line may be split, or lie higher. ", "binding_energy_eV": {"r²SCAN": 290.97, "HSE06": 291.23, "PBEsol": 290.99}, "shifts": [{"from": "free Hacac's C bonded to 3 H and C (the mean of 2 such atoms, at 291.05 eV in r²SCAN, which lie from 290.88 to 291.21)", "eV": {"r²SCAN": -0.07, "HSE06": 0.14, "PBEsol": -0.05}, "initial-state_part_in_r²SCAN_eV": 1.54, "final-state_part_in_r²SCAN_eV": -1.61}], "in_r²SCAN": {"bader_charge_without_and_with_the_hole_e": [-0.01, -1.16], "species'_gain_of_bader_electrons_with_the_hole": 0.39, "range_of_the_like_atoms'_initial-state_shifts_from_this_one_eV": [0.0, 0.24], "correction_for_the_hole's_images_already_included_eV": 2.25}}, {"line": "C 1s", "atom": "C4", "which_is": "C in C5H7O2, bonded to H and 2 C", "atoms_like_it_with_itself": 1, "bond_lengths_ang": {"H": [1.08], "C": [1.39, 1.4]}, "height_over_the_clean_face's_outermost_heavy_atom_ang": 3.1, "doubt": "Its energy was slow to settle, probably as electrons drifted into a level that the hole pulls down. So every functional's value may include some or all of that transfer, and a measured line may be split, or lie higher. ", "binding_energy_eV": {"r²SCAN": 290.65, "HSE06": 291.03, "PBEsol": 290.53}, "shifts": [{"from": "free Hacac's C bonded to H and 2 C", "eV": {"r²SCAN": 0.51, "HSE06": 0.87, "PBEsol": 0.29}, "initial-state_part_in_r²SCAN_eV": 2.4, "final-state_part_in_r²SCAN_eV": -1.89}], "in_r²SCAN": {"bader_charge_without_and_with_the_hole_e": [0.09, -1.25], "species'_gain_of_bader_electrons_with_the_hole": 0.58, "correction_for_the_hole's_images_already_included_eV": 2.15}}, {"line": "Si 2p3/2", "atom": "Si5", "which_is": "surface Si bonded to 3 N, and to O of the species", "atoms_like_it_with_itself": 2, "bond_lengths_ang": {"N": [1.67, 1.7, 1.72], "species O": [1.71]}, "height_over_the_clean_face's_outermost_heavy_atom_ang": 0.3, "binding_energy_eV": {"r²SCAN": 108.13, "HSE06": 108.21, "PBEsol": 107.94}, "shifts": [{"from": "the substrate's own line", "eV": {"r²SCAN": 0.74, "HSE06": 0.78, "PBEsol": 0.67}, "initial-state_part_in_r²SCAN_eV": 0.58, "final-state_part_in_r²SCAN_eV": 0.16}], "in_r²SCAN": {"bader_charge_without_and_with_the_hole_e": [3.12, 3.17], "range_of_the_like_atoms'_initial-state_shifts_from_this_one_eV": [0.0, 0.08], "correction_for_the_hole's_images_already_included_eV": 2.01}}, {"line": "N 1s", "atom": "N6", "which_is": "surface N bonded to H and 2 Si", "atoms_like_it_with_itself": 1, "bond_lengths_ang": {"H": [1.03], "Si": [1.69, 1.73]}, "hydrogen_bonds": ["donated to N, 1.96 Å from the H"], "height_over_the_clean_face's_outermost_heavy_atom_ang": 0.0, "binding_energy_eV": {"r²SCAN": 403.16, "HSE06": 403.22, "PBEsol": 403.23}, "shifts": [{"from": "the substrate's own line", "eV": {"r²SCAN": -0.35, "HSE06": -0.36, "PBEsol": -0.43}, "initial-state_part_in_r²SCAN_eV": -0.68, "final-state_part_in_r²SCAN_eV": 0.33}], "in_r²SCAN": {"bader_charge_without_and_with_the_hole_e": [-2.01, -1.57], "correction_for_the_hole's_images_already_included_eV": 1.94}}, {"line": "N 1s", "atom": "N7", "which_is": "surface N bonded to 3 Si", "atoms_like_it_with_itself": 1, "bond_lengths_ang": {"Si": [1.73, 1.73, 1.74]}, "height_over_the_clean_face's_outermost_heavy_atom_ang": -2.0, "binding_energy_eV": {"r²SCAN": 403.11, "HSE06": 403.2, "PBEsol": 403.22}, "shifts": [{"from": "the substrate's own line", "eV": {"r²SCAN": -0.4, "HSE06": -0.39, "PBEsol": -0.44}, "initial-state_part_in_r²SCAN_eV": -0.4, "final-state_part_in_r²SCAN_eV": 0.0}], "in_r²SCAN": {"bader_charge_without_and_with_the_hole_e": [-2.32, -1.73], "correction_for_the_hole's_images_already_included_eV": 1.88}}], "agreement_of_the_functionals": {"shifts_whose_sign_they_agree_on": 5, "shifts_whose_sign_they_disagree_on": 0, "other_shifts_within_0.1_eV_of_zero_in_one_or_more": 2, "their_mean_span": "0.28 eV, or 45% of the shifts' mean size"}, "clean_face's_top_atoms'_binding_energies_in_r²SCAN_eV": ["N bonded to 2 Si, 0.0 Å deep: 400.91", "Si bonded to 3 N, 0.1 Å deep: 108.28", "N bonded to 3 Si, 0.4 Å deep: 403.96", "Si bonded to 4 N, 0.7 Å deep: 106.92", "Si bonded to 4 N, 0.6 Å deep: 108.38", "N bonded to 4 Si, 1.9 Å deep: 404.13"], "structure": {"about": "In Å, with z along the outward normal. The atoms with lines are numbered, and the rest of the species and the slab's nearest atoms follow.", "cell_ang": [[11.558, 0.0, 0.0], [-1.572, 11.451, 0.0], [0.0, 0.0, 21.0]], "atoms": ["O1 0.00 0.00 0.00", "C2 2.65 -1.02 0.75", "C3 0.55 2.15 0.87", "C4 2.08 0.20 1.11", "Si5 -0.08 0.04 -1.70", "N6 3.41 1.78 -2.07", "N7 3.52 -0.25 -4.07", "C 0.87 0.73 0.66", "C 4.03 -1.36 1.16", "O 2.04 -1.89 -0.01", "H -0.53 2.31 0.97", "H 0.86 2.70 -0.05", "H 1.09 2.58 1.70", "H 2.69 0.85 1.73", "H 4.69 -1.15 0.30", "H 4.38 -0.77 2.01", "H 4.11 -2.42 1.38", "H 4.04 1.17 -1.54", "N -1.12 -1.12 -2.30", "Si 4.36 2.99 -2.78", "N -0.60 1.61 -2.12", "Si 2.07 -1.87 -1.72", "N 1.55 -0.29 -2.12", "Si 3.37 -0.39 -5.78", "Si 2.48 0.77 -3.12", "Si 4.71 -1.04 -3.07", "N 1.30 3.67 -2.03", "N 5.50 -0.05 -2.02", "N 3.72 -2.18 -2.11", "N 1.05 -3.05 -2.30", "N 4.41 0.81 -6.45", "N 6.02 2.66 -2.32", "N 4.26 2.86 -4.49", "N 3.91 -1.97 -6.23", "N 1.72 -0.06 -6.23", "N 1.37 1.68 -4.07", "N 5.66 -2.18 -4.04", "N 3.92 4.67 -2.50", "Si 0.42 2.72 -3.03", "Si -2.14 2.06 -2.57", "Si -0.65 -2.77 -2.69"]}, "run_times": ["the ground state of a slab in VASP, in PBEsol and then r²SCAN and then HSE06, with its answer to a field (111 atoms): 1,069 s on 16 vCPUs (AMD EPYC).", "a core hole of a slab in VASP, in PBEsol and then r²SCAN and then HSE06, 7 runs (111 atoms): 355 to 778 s each on 16 vCPUs (AMD EPYC, Intel Xeon).", "a core hole of a slab in VASP, in r²SCAN and then HSE06 (111 atoms): 938 s on 16 vCPUs (AMD EPYC)."]}